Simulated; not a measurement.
{"formula": "BaV10O15", "space_group": "Cmce", "property": "relaxed structure and formation energy", "method": {"name": "r²SCAN+U (U = 1 eV on V)", "program": "dft", "known_error": "On oxides and halides with a U in our tests, it missed measured formation enthalpies by 0.03 eV per atom and volumes by 1% on average. Its competing phases and elements may have used any of our builds. Put on one zero, their energies agreed within 0.13 meV per atom in nine of ten, but about one magnetic run in fifty ended in another state."}, "notes": ["The hull is built from a list of measured and predicted phases of these elements, in the same method. Most of those were relaxed by a learned potential and then loosely by DFT, which in a few left the potential's cell as it was.", "The energies of the metals with a U, and of O₂, F₂ and Cl₂, each have a shift that is fitted to measured formation enthalpies.", "A label such as V1 counts that element's sites, in the structure's order.", "The formation energy is relative to bcc Ba, V's fitted energy and O₂'s fitted energy.", "Our list of phases has no other structure of this formula, so none was compared.", "In our tests on oxides, the gap in r²SCAN with a U missed measured ones by 0.5 eV on average, and was about as often too wide as too narrow.", "r²SCAN+U can choose the wrong magnetic order, or give one to a crystal that really has none."], "caution": "Some of these results are doubtful; see the notes after them.", "values": {"formation_energy_eV_per_atom": -2.561, "energy_above_hull_meV_per_atom": 0, "band_gap_eV": 0.87, "gap_is_direct": false, "least_direct_gap_eV": 0.89, "density_g_per_cm3": 5.24, "volume_Å3_per_atom": 10.81, "magnetic_order": "antiferromagnetic", "kind_of_order_is_decided_in_this_method": false, "net_moment_μB_per_formula_unit": 0.0, "dimensions_of_bonding": 3, "is_polar": false, "nearest_neighbours_Å": {"V–O": 1.94, "Ba–O": 2.84}, "neighbours": {"Ba": "12 O at 2.84 to 3.02 Å [BaO₁₂ cuboctahedron]", "V1 and V2": "6 O at 1.94 to 2.20 Å [VO₆ octahedron, uneven bonds, angles 81 to 99°]", "V3": "6 O at 2.03 to 2.08 Å and 1 V at 2.51 Å [VO₆ octahedron, angles 85 to 99°]", "O1": "6 V (4 at 2.16 and 2 at 2.20 Å)", "O2 and O6": "4 V at 2.00 to 2.09 Å and 1 Ba at 2.99 to 3.01 Å", "O3": "4 V (2 at 2.01 and 2 at 2.03 Å)", "O4": "3 V (2 at 1.94 and 1 at 2.01 Å) and 1 Ba at 2.84 Å", "O5": "4 V (1 at 2.02, 2 at 2.03 and 1 at 2.06 Å) and 1 Ba at 3.02 Å"}, "shortest_distances_of_other_pairs_Å": {"Ba–V": 3.48}, "lowest_mixture_of_other_formulas": [{"formula": "BaV13O18", "space_group": "P1", "share_of_atoms": 0.648, "formation_energy_eV_per_atom": -2.48, "structure_is_from": "the Materials Project"}, {"formula": "V2O3", "space_group": "C2/c", "share_of_atoms": 0.273, "formation_energy_eV_per_atom": -2.517, "structure_is_from": "the Materials Project"}, {"formula": "Ba3V2O8", "space_group": "R-3m", "share_of_atoms": 0.079, "formation_energy_eV_per_atom": -3.077, "structure_is_from": "the Materials Project"}], "energy_above_that_mixture_meV_per_atom": -23}, "measured": ["Measured at an unlisted temperature: a = 11.618 Å, b = 9.958 Å and c = 9.410 Å (Zeitschrift für Naturforschung B 35, 669, 1980; COD 2002241). The relaxed volume is 3.3% larger. In the measured cell, the relaxed fractional coordinates put every atom within 0.12 Å of its measured place.", "Measured: volume 10.47 Å³/atom (diffraction)."], "structure": {"cell": {"a": 11.58, "b": 10.174, "c": 9.547}, "sites": [["Ba", "4a", 0, 0, 0], ["V", "8f", 0, 0.1773, 0.3687], ["V", "16g", 0.1248, 0.0861, 0.6416], ["V", "16g", 0.2442, 0.166, 0.1186], ["O", "4b", 0.5, 0, 0], ["O", "8d", 0.2601, 0, 0], ["O", "8e", 0.25, 0.3223, 0.25], ["O", "8f", 0, 0.1573, 0.7542], ["O", "16g", 0.123, 0.2381, 0.5032], ["O", "16g", 0.1258, 0.0866, 0.2578]], "relaxed_in": "r²SCAN+U (U = 1 eV on V)", "before_relaxation": {"source": "a measured one from the Crystallography Open Database", "space_group": "Cmce", "cell": {"a": 11.618, "b": 9.958, "c": 9.41}, "sites": [["Ba", "4a", 0, 0, 0], ["V", "8f", 0, 0.1774, 0.3617], ["V", "16g", 0.1288, 0.0901, 0.6371], ["V", "16g", 0.2458, 0.1706, 0.1101], ["O", "4b", 0.5, 0, 0], ["O", "8d", 0.255, 0, 0], ["O", "8e", 0.25, 0.323, 0.25], ["O", "8f", 0, 0.155, 0.749], ["O", "16g", 0.119, 0.248, 0.5], ["O", "16g", 0.13, 0.089, 0.255]]}}, "notes_on_the_results": {"notes": ["DFT reaches this structure both by itself and after a learned potential has taken the relaxation's first steps. No distortion of lower symmetry was looked for, except any that an order of spins or orbitals brings, so the crystal may be unstable against one.", "Through its 12 O, Ba shares faces with 6 V, edges with 6 V, and corners with 16 V. Through its 6 O, V1 shares a face with 1 Ba, edges with 1 Ba and 6 V, and corners with 7 V (V–O–V 128 to 180°). Through its 6 O, V2 shares edges with 1 Ba and 7 V, and corners with 2 Ba and 5 V (V–O–V 125 to 180°). Through its 6 O, V3 shares faces with 1 Ba and 1 V, edges with 5 V, and corners with 2 Ba and 5 V (V–O–V 129 to 170°).", "The relaxed crystal is itself among the listed phases, one from the Materials Project, and the Materials Project or the COD lists a sample in its space group.", "The magnetic order is undecided, since the lowest states are too close to rank with confidence.", "In its magnetic order, a distortion strains the crystal by up to 0.3% and shifts atoms by up to 0.01 Å, which is averaged out in the structure that is given.", "Occupations of the d shells' natural orbitals, out of 1 for each spin, with U = 1 eV on V: V1, majority 0.98, 0.97, 0.27, 0.22, 0.19 and minority 0.22, 0.19, 0.11, 0.08, 0.07; V2, majority 0.98, 0.97, 0.28, 0.22, 0.18 and minority 0.23, 0.19, 0.11, 0.09, 0.08; V3, majority 0.97, 0.92, 0.53, 0.22, 0.21 and minority 0.19, 0.18, 0.10, 0.08, 0.07.", "The electrons with a U may settle in several states, and this is the lowest that a search found in this cell.", "The band gap is indirect, from a point near k = (0, 0, 0.31) to Γ. At their nearest, the two edges' k-points lie 0.20 Å⁻¹ apart. The least direct gap lies at Γ. Here k is in the reciprocal axes of the conventional cell."]}, "run_times": {"relaxation_and_ground_state": ["The learned potential PET-OMat, first guess at the structure, which DFT may not use (52 atoms): 10 s on 4 vCPUs (AMD EPYC).", "r²SCAN+U single point, 94 runs: from 14 s (52 atoms, 32 k-points, light settings) to 4.5 min (52 atoms, 32 k-points, spin-polarised, light settings) on 16 vCPUs, summing to 2.1 h.", "r²SCAN+U search for the lowest filling of the orbitals, 2 runs (52 atoms, spin-polarised, light settings): 2.3 min (6 k-points) and 4.5 min (4 k-points) on 4 vCPUs (AMD EPYC).", "r²SCAN+U relaxation, 11 runs (spin-polarised): from 55 s (52 atoms, 72 k-points, 2 steps) to 3.9 min (52 atoms, 32 k-points, 6 steps) on 16 vCPUs, summing to 20 min.", "r²SCAN+U search for the lowest filling of the orbitals, with its SCF unconverged (52 atoms, 8 k-points, spin-polarised, light settings): 6.5 min on 4 vCPUs (AMD EPYC).", "r²SCAN+U single point (52 atoms, 32 k-points, spin-polarised, light settings): 8.6 min on 16 vCPUs (Intel Xeon).", "r²SCAN+U relaxation, with its SCF unconverged (52 atoms, 32 k-points, spin-polarised): 3.9 min on 16 vCPUs (AMD EPYC).", "r²SCAN+U relaxation (52 atoms, 32 k-points, spin-polarised, 8 steps): 26 min on 32 vCPUs (AMD EPYC).", "r²SCAN+U single point with band energies, 2 runs (52 atoms, 72 k-points, spin-polarised): 2.5 min (bands at 46 k-points) and 4.0 min (bands at 96 k-points) on 16 vCPUs (AMD EPYC).", "Together these used 59 vCPU-hours."]}}